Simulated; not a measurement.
{"formula": "LiCdNp2O8", "space_group": "Cmm2", "property": "relaxed structure and formation energy", "method": {"name": "r²SCAN+U (U = 1 eV on Np)", "program": "dft", "known_error": "On 18 oxides and halides of Np and Pu in our tests, each left out of the fit of its elements' energies, it missed measured formation enthalpies by 0.04 eV per atom on average, but, partly against estimated enthalpies, it put some halides 0.05 to 0.27 too low."}, "notes": ["A learned potential took the relaxation's first steps, and DFT finished it. No distortion of lower symmetry was looked for, except any that an order of spins or orbitals brings, so the crystal may be unstable against one.", "The values with spin–orbit coupling rest on a further run, with no atom moved and the spins started along c. All the others leave it out.", "The hull is built from a list of measured and predicted phases of these elements, in the same method. Most of those were relaxed by a learned potential and then loosely by DFT, which in a few left the potential's cell as it was.", "The energies of the metals with a U, and of O₂, F₂ and Cl₂, each have a shift that is fitted to measured formation enthalpies.", "A label such as Np1 counts that element's sites, in the structure's order.", "The formation energy is relative to bcc Li, hcp Cd, Np's fitted energy and O₂'s fitted energy.", "Our list of phases has no other structure of this formula, so none was compared.", "The moments on neptunium are the spins alone, without the orbital moment, which opposes the spin and is usually as large or larger. The real moments on neptunium, and their order, may be quite different, or they may vanish.", "Neptunium has no stable isotope, so this crystal is radioactive.", "Its gap is called direct or indirect in the zone of the magnetic cell, which is twice as large as the crystal's primitive cell and folds its bands.", "The formation energy isn't corrected for spin–orbit coupling.", "In our tests on NpO₂ and PuO₂, the gap in r²SCAN+U was 0.9 to 1.4 eV too narrow (against the measured gaps in McCleskey et al., J. Appl. Phys. 113, 013515, 2013).", "With spin–orbit coupling a gap in r²SCAN+U is usually too narrow, so it needn't be nearer the real one than the gap without.", "r²SCAN+U can choose the wrong magnetic order, or give one to a crystal that really has none.", "With a U, an order of the f orbitals can distort a crystal far more than it really does."], "caution": "Some of these results are doubtful; see the notes after them.", "values": {"formation_energy_eV_per_atom": -2.426, "energy_above_hull_meV_per_atom": 52, "band_gap_eV": 1.34, "gap_is_direct": false, "least_direct_gap_eV": 1.38, "density_g_per_cm3": 7.5, "volume_Å3_per_atom": 13.3, "magnetic_order": "antiferromagnetic", "kind_of_order_is_decided_in_this_method": false, "net_moment_μB_per_formula_unit": 0.0, "band_gap_with_spin_orbit_eV": 1.05, "dimensions_of_bonding": 3, "is_polar": true, "nearest_neighbours_Å": {"Np–O": 1.86, "Li–O": 2.18, "Cd–O": 2.19}, "neighbours": {"Li": "6 O (2 at 2.18, 2 at 2.22 and 2 at 2.25 Å) [LiO₆ octahedron, angles 81 to 98°]", "Cd": "6 O (2 at 2.19, 2 at 2.30 and 2 at 2.32 Å) [CdO₆ octahedron, angles 78 to 101°]", "Np1": "6 O (2 at 1.87, 2 at 2.17 and 2 at 2.22 Å, the nearest two 179° apart) [NpO₆ octahedron, uneven bonds, angles 69 to 110°]", "Np2": "6 O (2 at 1.86, 2 at 2.08 and 2 at 2.13 Å) [NpO₆ octahedron, uneven bonds, angles 72 to 106°]", "O1 and O2": "1 Np at 1.86 to 1.87 Å, 1 Li at 2.22 to 2.25 Å and 1 Cd at 2.30 to 2.32 Å", "O3": "2 Np at 2.08 and 2.17 Å and 1 Li at 2.18 Å", "O4": "2 Np at 2.13 and 2.22 Å and 1 Cd at 2.19 Å"}, "shortest_distances_of_other_pairs_Å": {"Np–Np": 3.42, "Li–Cd": 3.46, "Li–Np": 3.73, "Cd–Np": 3.76}, "lowest_mixture_of_other_formulas": [{"formula": "CdNpO4", "space_group": "Cmmm", "share_of_atoms": 0.5, "formation_energy_eV_per_atom": -2.417, "structure_is_by_analogy": true}, {"formula": "Li2NpO4", "space_group": "Pnma", "share_of_atoms": 0.292, "formation_energy_eV_per_atom": -2.728, "structure_is_by_analogy": true}, {"formula": "NpO3", "space_group": "I4/mcm", "share_of_atoms": 0.167, "formation_energy_eV_per_atom": -2.846, "structure_is_by_analogy": true}, {"formula": "O2", "share_of_atoms": 0.042}], "energy_above_that_mixture_meV_per_atom": 52}, "structure": {"cell": {"a": 6.654, "b": 6.89, "c": 6.964}, "sites": [["Li", "2a", 0, 0, 0], ["Cd", "2a", 0, 0, 0.4963], ["Np", "2b", 0, 0.5, 0.2438], ["Np", "2b", 0, 0.5, 0.7532], ["O", "4d", 0.2193, 0, 0.2405], ["O", "4d", 0.2207, 0, 0.7547], ["O", "4e", 0, 0.3164, 0.9898], ["O", "4e", 0, 0.3173, 0.5058]], "relaxed_in": "r²SCAN+U (U = 1 eV on Np)", "before_relaxation": {"source": "a calculated one from the Alexandria database", "space_group": "C2/m", "cell": {"a": 7.062, "b": 6.778, "c": 6.959, "beta": 91.26}, "sites": [["Li", "2a", 0, 0, 0], ["Cd", "2c", 0, 0, 0.5], ["Np", "4i", 0.4993, 0, 0.2461], ["O", "4i", 0.321, 0, 0.008], ["O", "4i", 0.321, 0, 0.5076], ["O", "8j", 0, 0.2196, 0.7565]]}}, "notes_on_the_results": {"notes": ["The lowest orders that were compared lie within 1 meV per magnetic atom of each other, so in this method the crystal would order only below about 10 K, if at all, unless other pairs of spins couple more strongly.", "The crystal's relaxation began in space group C2/m with 12 atoms in the primitive cell, and didn't keep that symmetry.", "Through its 6 O, Li shares edges with 2 Cd, and corners with 8 Np. Through its 6 O, Cd shares edges with 2 Li, and corners with 8 Np. Through its 6 O, each Np shares edges with 2 Np, and corners with 4 Li and 4 Cd.", "The magnetic order is undecided, since the lowest states are too close to rank with confidence.", "Occupations of the f shells' natural orbitals, out of 1 for each spin, with U = 1 eV on Np: Np2, 0.54, 0.35, 0.29, 0.23, 0.20, 0.18, 0.03 in both spins; Np1, majority 1.00, 0.54, 0.31, 0.24, 0.18, 0.12, 0.08 and minority 0.46, 0.23, 0.20, 0.16, 0.10, 0.08, 0.01. These 5f orbitals are found without spin–orbit coupling, which would mix them, so the real states are combinations of them.", "The electrons with a U may settle in several states, and this is the lowest that a search found in this cell. The orbitals with a U have less symmetry than the starting structure, and the atoms were free to follow."]}, "run_times": {"relaxation_and_ground_state": ["The learned potential PET-OMat, first guess at the structure, which DFT may not use (12 atoms): 8 s on 4 vCPUs (Intel Xeon).", "r²SCAN+U single point, 17 runs: from 37 s (12 atoms, 64 k-points, light settings) to 3.3 min (24 atoms, 32 k-points, spin-polarised, light settings) on 4 vCPUs (Intel Xeon), summing to 26 min.", "r²SCAN+U single point, 4 runs (spin-polarised): from 51 s (24 atoms, 36 k-points, light settings) to 89 s (24 atoms, 32 k-points, light settings) on 16 vCPUs (Intel Xeon), summing to 4.7 min.", "r²SCAN+U search for the lowest filling of the orbitals, 3 runs (spin-polarised, light settings): from 49 s (24 atoms, 12 k-points) to 3.6 min (12 atoms, 18 k-points) on 4 vCPUs (Intel Xeon), summing to 5.7 min.", "r²SCAN+U relaxation, stopped by an error (12 atoms, 108 k-points, spin-polarised, 30 steps): 9.3 min on 16 vCPUs (Intel Xeon).", "r²SCAN+U relaxation, 5 runs (spin-polarised): from 62 s (12 atoms, 64 k-points, 4 steps) to 13 min (24 atoms, 32 k-points, 26 steps) on 16 vCPUs, summing to 20 min.", "r²SCAN+U single point with band energies, 3 runs (24 atoms, spin-polarised): from 57 s (16 k-points, bands at 13 k-points) to 4.2 min (128 k-points, bands at 130 k-points) on 16 vCPUs, summing to 7.3 min.", "r²SCAN+U+SOC single point with band energies, 2 runs (24 atoms, 16 k-points): 4.3 min (bands at 13 k-points) and 62 min (with a search for the band edges over many further k-points) on 16 vCPUs (Intel Xeon).", "Together these used 31 vCPU-hours."]}}